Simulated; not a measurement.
{"formula": "LiTi3Se6", "space_group": "P-3m1", "property": "orbital make-up of the electronic states", "method": {"name": "r²SCAN+rVV10, with Löwdin's projections of the states", "program": "our DFT code", "known_error": "In our tests on 61 crystals, our DFT code and VASP agreed within 0.05 eV on a centre and 1 point on a share nine times in ten, but another choice of orbitals often changes a share by 10 to 60% of itself, and typically moves a centre by 0.1 eV, or by 0.3 for an early metal's d and 0.7 for a metal's p."}, "notes": ["Our DFT code projects the states on free atoms' orbitals, made orthogonal by Löwdin's method, and our own script averages over energy, so counts and shares are approximate.", "A shell's centre is the mean energy of the middle 80% of its filled states, over all its element's atoms, and its marks are the means around their 10% and 90% points. Its count includes its share of the bonds, so a formally empty shell has one too.", "Energies are from the Fermi level, and states are counted down to −17 eV. A shell may have gaps between its marks, so its centre is a mean and needn't be a level. Weight in a distant band can pull a mark far out, and the centre too.", "Densities of states are of both spins, and are converged to about 5%, except beside narrow peaks and in dips. Those at the Fermi level are averaged over about 0.1 eV, so beside a steep edge they take in its tail.", "The rest of the states lies in shells that aren't named, such as most elements' outer s, or in no orbital, as between the atoms. Most metals' empty p shells aren't projected on, so their neighbours' counts and shares take in part of that weight.", "These states are calculated without spin–orbit coupling, which would split Se 4p.", "The remaining notes are on the crystal's structure and ground state.", "Without a U, r²SCAN+rVV10 can turn an insulating sulfide or selenide with moments into a metal, as r²SCAN did GaV₄S₈ in our tests, though most such metals had no gap in HSE06 either."], "caution": "The crystal's structure or ground state is in some doubt; see the notes after the results.", "structure": {"cell": {"a": 3.578, "c": 18.547}, "sites": [["Li", "1a", 0, 0, 0], ["Ti", "1b", 0, 0, 0.5], ["Ti", "2c", 0, 0, 0.1768], ["Se", "2d", "1/3", "2/3", 0.0911], ["Se", "2d", "1/3", "2/3", 0.4187], ["Se", "2d", "1/3", "2/3", 0.7439]], "relaxed_in": "r²SCAN+rVV10", "starting_structure": "a calculated one from the Materials Project"}, "values": {"filled_shells": {"Ti 3d": {"electrons_per_atom": 2.7, "centre_eV": -3.09, "lower_mark_eV": null, "upper_mark_eV": -0.7}, "Se 4p": {"electrons_per_atom": 4.6, "centre_eV": -3.4, "lower_mark_eV": -5.2, "upper_mark_eV": -1.7}}, "states_at_the_fermi_level_per_eV_per_atom": 0.44, "mean_states_per_eV_per_atom_in_ranges_from_the_fermi_level": {"−1.5 to 0 eV": 0.21, "−0.3 to 0 eV": 0.26, "0 to 0.3 eV": 0.56, "0 to 1.5 eV": 0.95}, "shares_at_the_fermi_level_percent": {"Ti 3d": 82, "Se 4p": 14, "the rest": 4}, "states_at_the_fermi_level_per_eV_per_atom_of_its_element": {"Ti 3d": 1.22, "Se 4p": 0.1}}, "ground_state": {"method": "r²SCAN+rVV10", "program": "our DFT code", "energy_above_hull_meV_per_atom": 14, "magnetic_order": "ferromagnetic", "kind_of_order_is_decided_in_this_method": false}, "notes_on_the_results": {"notes": ["Part of Ti 3d lies far down, among the s bands, which pull its lower mark down to −7.2 eV, so that isn't given as a value.", "Within 1.5 eV of the Fermi level the density of states, per eV and atom and averaged over about 0.1 eV, is highest (1.51) at +1.25 eV. Within 1.5 eV of the Fermi level it is lowest (0.087) at −0.60 eV.", "The remaining notes are on the crystal's structure and ground state.", "The crystal's relaxation moved far from the starting structure.", "The crystal lies 14 meV per atom above another structure of this formula, one built by analogy with a form of MnTi₃Se₆, in space group R-3.", "The magnetic order is undecided, since the lowest states are too close to rank with confidence. DFT often gives a metal weak moments that the real one lacks, so this one's may not be real."]}, "run_times": {"this_property": ["Our DFT code, r²SCAN+rVV10 single point with density of states (10 atoms, 363 k-points, 1,764-point k-mesh for the density of states, spin-polarised): 43 s on 16 vCPUs (AMD EPYC)."]}}